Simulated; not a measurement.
{"material": "Hf₃Ge₂ on ZnTe(110)", "family": "metallic compounds on III–V and II–VI semiconductors", "design": {"semiconductor": "ZnTe", "face": "(110)", "contact": "Hf3Ge2"}, "name": "Hf₃Ge₂ on ZnTe(110)", "semiconductor": "ZnTe", "semiconductor_face": "(110)", "contact": "Hf3Ge2", "contact_structure": "U₃Si₂ type", "contact_space_group": "P4/mbm", "spin": "none, so any magnetic order is left out", "terminating_element": null, "segregated_element": null, "method": "Periodic cells of alternating semiconductor and contact, each with two interfaces and its own orientation of the contact, which takes the strain. The learned potential PET-MAD chose each cell's endings and arrangement. Our DFT code then relaxed all but the semiconductor's middle in r²SCAN (PAW, 480 eV). A barrier joins r²SCAN's Fermi level to the bulk's HSE06 band edges through the electrostatic potential in that middle, with spin–orbit coupling in the valence edge. It and the interface energy are means of the cell's two interfaces. The interface energy is against the bulk semiconductor and the strained contact, whose strain energy is the learned potential's, at the chemical potentials given, and against the pure element for any added atoms. A relaxation has settled once its forces are under 0.12 eV/Å and the next step promises under 0.03 eV, or once they are under 0.35 eV/Å and two steps have gained under 0.03 eV.", "check_against_measurements": {"summary": "This method failed its comparison with measurements on such contacts. Against 47 published barriers of cleanly laid contacts on III–V crystals, nearly all pure metals and two on an antimony-covered face, it was 0.30 eV off (root mean square), and 0.19 eV too low on average. The difference between two contacts on one crystal was 0.22 eV off, which is worse than the 0.17 eV of predicting none, though the difference between two semiconductors under one metal did beat that. These compounds, the ordered alloys and interface energies are unchecked. So these values are this method's, and aren't known to be a real contact's.", "properties": {}}, "notes": ["every interface is clean and at 0 K; the search lets the outer 3 to 4 Å of each crystal mix, which for a reactive metal can take up most or all of the contact, as that may be only 11 Å thick", "the search is short and can miss the lowest arrangement, and the barriers have no image lowering or band bending", "the k-mesh is shifted to leave out the zone's centre, so states at a band's very edge aren't sampled; a negative barrier means that the Fermi level lies in the band, and its size is rough", "VASP supplied the band edges' small steps from the k-mesh to the true extrema, and the spin–orbit shift", "the comparison with measurements above has no II–VI crystal; in a separate one, electron barriers on ZnS, ZnTe and CdTe were nearly 0.4 eV too low"], "caution": "Some of these results are doubtful; see the notes after them.", "electron_barrier_eV": 1.05, "hole_barrier_eV": 0.9, "hse06_band_gap_eV": 1.96, "interface_energy_J_per_m2": 0.92, "values_are": "means over the cells", "cells_without_a_result": 0, "barrier_standard_error_eV": 0.14, "barrier_standard_error_is": "from the difference between a cell's two interfaces", "chemical_potentials_against_the_elements_eV": {"Zn": -0.57, "Te": -0.57, "Hf": -0.63, "Ge": -0.95}, "cells": [{"contact_face": "(110)", "contact_strains_percent": [5.2, 1.2], "area_angstrom2": 79.3, "formula": "Ge24Hf42Te40Zn33", "electron_barrier_eV": 1.13, "hole_barrier_eV": 0.83, "interface_energy_J_per_m2": 0.67, "depth_of_the_deepest_atom_whose_bonding_differs_from_the_bulks_angstrom": 4.8, "k_mesh": [4, 4, 1], "largest_force_eV_per_angstrom": 0.116, "relaxation_settled": true, "thickest_mixed_layer_angstrom": 0.7, "contact_atoms": 66, "contact_atoms_over_3.6_angstrom_from_the_semiconductors": 48, "structure_from_the_learned_potential": {"lattice_angstrom": [[4.324, 6.115, 0.0], [-8.647, 6.115, 0.0], [1.656, -5.148, 43.807]], "species": ["Hf", "Hf", "Hf", "Ge", "Ge", "Ge", "Hf", "Ge", "Ge", "Ge", "Hf", "Hf", "Zn", "Hf", "Hf", "Hf", "Hf", "Te", "Te", "Te", "Te", "Te", "Te", "Zn", "Te", "Te", "Zn", "Te", "Zn", "Zn", "Zn", "Te", "Zn", "Te", "Te", "Zn", "Te", "Te", "Te", "Zn", "Zn", "Zn", "Te", "Te", "Te", "Zn", "Zn", "Zn", "Te", "Te", "Te", "Zn", "Zn", "Zn", "Te", "Te", "Te", "Zn", "Zn", "Zn", "Te", "Te", "Te", "Zn", "Zn", "Zn", "Te", "Te", "Te", "Zn", "Zn", "Zn", "Zn", "Zn", "Te", "Te", "Te", "Zn", "Te", "Te", "Zn", "Zn", "Te", "Te", "Te", "Zn", "Zn", "Te", "Te", "Hf", "Hf", "Hf", "Hf", "Hf", "Hf", "Hf", "Hf", "Ge", "Ge", "Ge", "Ge", "Ge", "Hf", "Hf", "Ge", "Hf", "Hf", "Ge", "Ge", "Hf", "Hf", "Hf", "Hf", "Hf", "Hf", "Hf", "Hf", "Ge", "Ge", "Ge", "Ge", "Ge", "Ge", "Hf", "Hf", "Hf", "Hf", "Ge", "Ge", "Hf", "Hf", "Hf", "Hf", "Hf", "Hf", "Hf", "Hf", "Ge", "Ge"], "cartesian_positions_angstrom": [[-2.944, 6.754, -17.418], [-5.15, 3.661, -17.373], [-2.229, 1.65, -17.326], [0.601, 1.899, -17.341], [-3.61, 9.437, -17.338], [-5.717, 6.399, -17.339], [-0.044, 4.679, -17.275], [2.742, 5.019, -17.259], [-2.61, 4.378, -16.167], [-0.433, 7.215, -15.925], [-7.856, 5.579, -15.754], [-5.891, 8.701, -15.696], [-0.506, 1.743, -14.925], [-2.577, 8.636, -14.872], [-4.653, 5.678, -14.817], [1.964, 5.837, -14.7], [-3.312, 2.685, -14.328], [-0.095, 4.159, -14.161], [-4.674, 10.18, -13.579], [-6.77, 7.082, -13.43], [-2.587, 6.451, -12.987], [-1.085, 9.702, -12.752], [2.1, 7.336, -12.193], [-4.788, 5.992, -11.751], [-0.036, 4.636, -10.005], [-4.324, 10.875, -9.882], [-2.06, 2.99, -9.8], [-4.274, 4.675, -9.538], [2.15, 3.496, -9.28], [-2.243, 9.58, -9.213], [0.016, 5.957, -7.695], [2.113, 7.614, -7.622], [4.288, 6.09, -7.597], [-6.508, 7.653, -7.572], [-2.096, 7.62, -7.554], [-4.299, 6.237, -7.427], [-4.324, 4.586, -5.405], [-4.324, 10.701, -5.405], [0.0, 4.586, -5.405], [-2.162, 9.172, -5.405], [-6.486, 9.172, -5.405], [-2.162, 3.057, -5.405], [-2.162, 7.643, -3.243], [-6.486, 7.643, -3.243], [-2.162, 1.529, -3.243], [-4.324, 6.115, -3.243], [-8.647, 6.115, -3.243], [0.0, 6.115, -3.243], [-4.324, 4.586, -1.081], [-4.324, 10.701, -1.081], [0.0, 4.586, -1.081], [-2.162, 9.172, -1.081], [-6.486, 9.172, -1.081], [-2.162, 3.057, -1.081], [-2.162, 7.643, 1.081], [-6.486, 7.643, 1.081], [-2.162, 1.529, 1.081], [-4.324, 6.115, 1.081], [-8.647, 6.115, 1.081], [0.0, 6.115, 1.081], [-4.324, 4.586, 3.243], [-4.324, 10.701, 3.243], [0.0, 4.586, 3.243], [-2.162, 9.172, 3.243], [-6.486, 9.172, 3.243], [-2.162, 3.057, 3.243], [-2.162, 7.643, 5.405], [-6.486, 7.643, 5.405], [-2.162, 1.529, 5.405], [-4.324, 6.115, 5.405], [-8.647, 6.115, 5.405], [0.0, 6.115, 5.405], [2.204, 3.47, 7.108], [-2.332, 3.25, 7.386], [-0.044, 4.608, 7.594], [-4.193, 10.766, 7.608], [-4.427, 4.706, 7.666], [-2.041, 9.086, 7.656], [-2.22, 1.608, 9.53], [-2.466, 7.322, 9.596], [-0.133, 6.251, 9.693], [-0.094, 0.12, 9.747], [-6.447, 7.365, 11.443], [-4.146, 10.465, 11.584], [0.518, 4.847, 11.95], [-1.744, 2.086, 12.014], [-3.488, 7.721, 12.047], [-3.075, 5.017, 12.861], [-0.791, 8.236, 12.916], [-6.167, 9.544, 13.382], [0.225, 0.495, 13.47], [-5.288, 6.594, 14.129], [1.272, 6.602, 14.156], [-3.043, 9.728, 14.184], [-0.863, 3.6, 14.178], [-2.02, 6.671, 15.049], [-4.192, 3.644, 15.134], [3.373, 5.099, 15.322], [1.242, 2.083, 15.338], [0.24, 7.357, 16.636], [-4.26, 5.98, 16.646], [-1.915, 4.309, 16.645], [-7.044, 5.628, 16.634], [-4.882, 8.688, 16.643], [-2.102, 9.007, 16.664], [0.87, 4.624, 16.643], [-1.295, 1.562, 16.649], [3.406, 5.122, 17.946], [1.242, 2.063, 17.951], [-4.166, 3.601, 18.306], [-2.004, 6.656, 18.298], [1.238, 6.654, 19.1], [-0.925, 3.596, 19.103], [-3.096, 9.715, 19.118], [-5.253, 6.661, 19.113], [0.161, 0.536, 19.93], [2.324, 3.595, 19.927], [-0.93, 8.188, 20.279], [-3.09, 5.135, 20.278], [2.248, 5.946, 21.556], [0.082, 2.887, 21.554], [-4.092, 10.426, 21.578], [-6.248, 7.36, 21.574], [-2.713, 2.572, 21.559], [-0.55, 5.626, 21.556], [-5.627, 4.63, 21.578], [-3.465, 7.69, 21.581], [-0.924, 8.184, 22.856], [-3.089, 5.128, 22.854], [0.16, 0.561, 23.201], [2.309, 3.584, 23.184], [-3.087, 9.721, 24.047], [-5.249, 6.647, 24.052], [1.219, 6.668, 23.997], [-0.923, 3.602, 24.005], [-4.18, 3.615, 24.841], [-2.016, 6.653, 24.838], [3.374, 5.122, 25.132], [1.27, 2.07, 25.203]]}, "structure_relaxed_in_r2scan": {"lattice_angstrom": [[4.324, 6.115, 0.0], [-8.647, 6.115, 0.0], [1.671, -5.164, 43.851]], "species": ["Hf", "Hf", "Hf", "Ge", "Ge", "Ge", "Hf", "Ge", "Ge", "Ge", "Hf", "Hf", "Zn", "Hf", "Hf", "Hf", "Hf", "Te", "Te", "Te", "Te", "Te", "Te", "Zn", "Te", "Te", "Zn", "Te", "Zn", "Zn", "Zn", "Te", "Zn", "Te", "Te", "Zn", "Te", "Te", "Te", "Zn", "Zn", "Zn", "Te", "Te", "Te", "Zn", "Zn", "Zn", "Te", "Te", "Te", "Zn", "Zn", "Zn", "Te", "Te", "Te", "Zn", "Zn", "Zn", "Te", "Te", "Te", "Zn", "Zn", "Zn", "Te", "Te", "Te", "Zn", "Zn", "Zn", "Zn", "Zn", "Te", "Te", "Te", "Zn", "Te", "Te", "Zn", "Zn", "Te", "Te", "Te", "Zn", "Zn", "Te", "Te", "Hf", "Hf", "Hf", "Hf", "Hf", "Hf", "Hf", "Hf", "Ge", "Ge", "Ge", "Ge", "Ge", "Hf", "Hf", "Ge", "Hf", "Hf", "Ge", "Ge", "Hf", "Hf", "Hf", "Hf", "Hf", "Hf", "Hf", "Hf", "Ge", "Ge", "Ge", "Ge", "Ge", "Ge", "Hf", "Hf", "Hf", "Hf", "Ge", "Ge", "Hf", "Hf", "Hf", "Hf", "Hf", "Hf", "Hf", "Hf", "Ge", "Ge"], "cartesian_positions_angstrom": [[-2.95, 6.784, -17.387], [-5.17, 3.69, -17.384], [-2.239, 1.671, -17.331], [0.605, 1.885, -17.374], [-3.639, 9.454, -17.356], [-5.712, 6.426, -17.357], [-0.044, 4.667, -17.225], [2.733, 5.027, -17.272], [-2.633, 4.387, -16.169], [-0.42, 7.237, -15.927], [-7.849, 5.593, -15.776], [-5.92, 8.695, -15.697], [-0.48, 1.776, -15.03], [-2.568, 8.651, -14.86], [-4.645, 5.662, -14.793], [1.944, 5.873, -14.684], [-3.247, 2.674, -14.333], [-0.046, 4.116, -14.111], [-4.692, 10.205, -13.59], [-6.81, 7.074, -13.42], [-2.588, 6.502, -12.968], [-1.04, 9.616, -12.729], [2.055, 7.348, -12.098], [-4.82, 5.934, -11.819], [-0.04, 4.619, -9.989], [-4.318, 10.85, -9.869], [-2.055, 2.937, -9.856], [-4.264, 4.684, -9.564], [2.146, 3.482, -9.268], [-2.212, 9.576, -9.204], [0.025, 5.947, -7.71], [2.117, 7.617, -7.609], [4.275, 6.085, -7.61], [-6.51, 7.641, -7.551], [-2.09, 7.616, -7.53], [-4.294, 6.225, -7.456], [-4.324, 4.586, -5.405], [-4.324, 10.701, -5.405], [0.0, 4.586, -5.405], [-2.162, 9.172, -5.405], [-6.486, 9.172, -5.405], [-2.162, 3.057, -5.405], [-2.162, 7.643, -3.243], [-6.486, 7.643, -3.243], [-2.162, 1.529, -3.243], [-4.324, 6.115, -3.243], [-8.647, 6.115, -3.243], [0.0, 6.115, -3.243], [-4.324, 4.586, -1.081], [-4.324, 10.701, -1.081], [0.0, 4.586, -1.081], [-2.162, 9.172, -1.081], [-6.486, 9.172, -1.081], [-2.162, 3.057, -1.081], [-2.162, 7.643, 1.081], [-6.486, 7.643, 1.081], [-2.162, 1.529, 1.081], [-4.324, 6.115, 1.081], [-8.647, 6.115, 1.081], [0.0, 6.115, 1.081], [-4.324, 4.586, 3.243], [-4.324, 10.701, 3.243], [0.0, 4.586, 3.243], [-2.162, 9.172, 3.243], [-6.486, 9.172, 3.243], [-2.162, 3.057, 3.243], [-2.162, 7.643, 5.405], [-6.486, 7.643, 5.405], [-2.162, 1.529, 5.405], [-4.324, 6.115, 5.405], [-8.647, 6.115, 5.405], [0.0, 6.115, 5.405], [2.208, 3.474, 7.112], [-2.336, 3.254, 7.383], [-0.04, 4.608, 7.58], [-4.195, 10.759, 7.597], [-4.431, 4.706, 7.649], [-2.018, 9.066, 7.681], [-2.238, 1.648, 9.53], [-2.48, 7.32, 9.602], [-0.136, 6.272, 9.674], [-0.178, 0.08, 9.753], [-6.385, 7.357, 11.457], [-4.108, 10.46, 11.568], [0.498, 4.837, 11.898], [-1.778, 2.153, 12.024], [-3.533, 7.737, 12.115], [-3.082, 5.018, 12.834], [-0.806, 8.237, 12.889], [-6.189, 9.596, 13.367], [0.196, 0.524, 13.427], [-5.299, 6.603, 14.148], [1.267, 6.592, 14.141], [-3.043, 9.765, 14.19], [-0.845, 3.605, 14.172], [-2.036, 6.681, 15.022], [-4.178, 3.629, 15.111], [3.385, 5.12, 15.317], [1.243, 2.079, 15.326], [0.236, 7.367, 16.634], [-4.235, 5.953, 16.653], [-1.928, 4.32, 16.643], [-7.023, 5.618, 16.609], [-4.87, 8.685, 16.61], [-2.07, 8.993, 16.665], [0.856, 4.638, 16.606], [-1.305, 1.577, 16.596], [3.405, 5.128, 17.931], [1.244, 2.068, 17.934], [-4.163, 3.606, 18.321], [-1.982, 6.645, 18.313], [1.243, 6.656, 19.099], [-0.918, 3.6, 19.103], [-3.094, 9.714, 19.118], [-5.242, 6.667, 19.116], [0.167, 0.536, 19.926], [2.343, 3.585, 19.919], [-0.919, 8.185, 20.294], [-3.081, 5.134, 20.291], [2.262, 5.933, 21.568], [0.102, 2.879, 21.565], [-4.1, 10.435, 21.595], [-6.258, 7.368, 21.588], [-2.697, 2.559, 21.576], [-0.537, 5.619, 21.578], [-5.623, 4.634, 21.584], [-3.465, 7.689, 21.597], [-0.918, 8.182, 22.878], [-3.088, 5.118, 22.874], [0.152, 0.555, 23.243], [2.314, 3.59, 23.24], [-3.086, 9.725, 24.069], [-5.254, 6.641, 24.076], [1.228, 6.672, 24.022], [-0.919, 3.597, 24.029], [-4.178, 3.6, 24.872], [-2.001, 6.646, 24.857], [3.378, 5.134, 25.182], [1.268, 2.058, 25.253]]}}, {"contact_face": "(100)", "contact_strains_percent": [5.2, -4.6], "area_angstrom2": 79.3, "formula": "Ge28Hf45Te40Zn35", "electron_barrier_eV": 1.01, "hole_barrier_eV": 0.95, "interface_energy_J_per_m2": 0.95, "rough_electron_barriers_at_the_semiconductors_upper_and_lower_faces_from_the_field_in_its_middle_eV": [1.32, 0.7], "k_mesh": [4, 4, 1], "largest_force_eV_per_angstrom": 0.084, "relaxation_settled": true, "thickest_mixed_layer_angstrom": 0.0, "contact_atoms": 73, "contact_atoms_over_3.6_angstrom_from_the_semiconductors": 53, "structure_from_the_learned_potential": {"lattice_angstrom": [[4.324, 6.115, 0.0], [-8.647, 6.115, 0.0], [4.401, -1.767, 45.425]], "species": ["Hf", "Hf", "Hf", "Ge", "Ge", "Ge", "Hf", "Hf", "Hf", "Ge", "Ge", "Hf", "Hf", "Hf", "Te", "Te", "Te", "Te", "Te", "Te", "Zn", "Zn", "Zn", "Zn", "Te", "Zn", "Zn", "Te", "Te", "Te", "Te", "Te", "Zn", "Zn", "Zn", "Te", "Te", "Te", "Zn", "Zn", "Zn", "Te", "Te", "Te", "Zn", "Zn", "Zn", "Te", "Te", "Te", "Zn", "Zn", "Zn", "Te", "Te", "Te", "Zn", "Zn", "Zn", "Te", "Te", "Te", "Zn", "Zn", "Zn", "Te", "Zn", "Zn", "Te", "Zn", "Te", "Te", "Zn", "Zn", "Te", "Te", "Zn", "Zn", "Zn", "Zn", "Te", "Te", "Te", "Te", "Te", "Zn", "Te", "Zn", "Te", "Ge", "Hf", "Hf", "Hf", "Ge", "Hf", "Hf", "Hf", "Ge", "Ge", "Ge", "Hf", "Hf", "Hf", "Hf", "Hf", "Hf", "Ge", "Ge", "Ge", "Hf", "Hf", "Hf", "Ge", "Ge", "Ge", "Hf", "Hf", "Hf", "Hf", "Hf", "Hf", "Ge", "Ge", "Ge", "Hf", "Hf", "Hf", "Ge", "Ge", "Ge", "Hf", "Hf", "Hf", "Hf", "Hf", "Hf", "Ge", "Ge", "Ge", "Hf", "Hf", "Hf", "Ge", "Ge", "Ge", "Hf", "Hf", "Hf"], "cartesian_positions_angstrom": [[0.791, 5.39, -15.337], [-4.886, 9.538, -15.13], [-1.967, 7.509, -14.986], [3.492, 6.255, -14.893], [-2.184, 10.401, -14.802], [0.674, 8.137, -14.83], [-1.93, 4.247, -14.058], [0.675, 2.466, -13.974], [-4.936, 6.484, -13.887], [2.33, 4.713, -13.136], [-3.111, 8.999, -12.925], [-4.712, 3.551, -12.751], [-3.697, 11.619, -12.72], [0.268, 6.342, -12.538], [-2.628, 6.185, -12.142], [-1.891, 2.144, -11.953], [-6.426, 7.613, -11.69], [0.133, 4.843, -9.851], [-4.309, 10.821, -9.823], [-4.396, 4.387, -9.783], [2.195, 3.211, -9.599], [-1.987, 3.222, -9.576], [-2.293, 9.318, -9.3], [-4.42, 6.049, -7.596], [-6.488, 7.666, -7.564], [-8.633, 6.133, -7.552], [0.076, 6.14, -7.551], [-2.106, 1.573, -7.553], [-2.214, 7.497, -7.52], [-4.324, 4.586, -5.405], [-4.324, 10.701, -5.405], [0.0, 4.586, -5.405], [-2.162, 9.172, -5.405], [-6.486, 9.172, -5.405], [-2.162, 3.057, -5.405], [-2.162, 7.643, -3.243], [-6.486, 7.643, -3.243], [-2.162, 1.529, -3.243], [-4.324, 6.115, -3.243], [-8.647, 6.115, -3.243], [0.0, 6.115, -3.243], [-4.324, 4.586, -1.081], [-4.324, 10.701, -1.081], [0.0, 4.586, -1.081], [-2.162, 9.172, -1.081], [-6.486, 9.172, -1.081], [-2.162, 3.057, -1.081], [-2.162, 7.643, 1.081], [-6.486, 7.643, 1.081], [-2.162, 1.529, 1.081], [-4.324, 6.115, 1.081], [-8.647, 6.115, 1.081], [0.0, 6.115, 1.081], [-4.324, 4.586, 3.243], [-4.324, 10.701, 3.243], [0.0, 4.586, 3.243], [-2.162, 9.172, 3.243], [-6.486, 9.172, 3.243], [-2.162, 3.057, 3.243], [-2.162, 7.643, 5.405], [-6.486, 7.643, 5.405], [-2.162, 1.529, 5.405], [-4.324, 6.115, 5.405], [-8.647, 6.115, 5.405], [0.0, 6.115, 5.405], [-4.291, 10.715, 7.545], [-2.194, 3.063, 7.55], [-6.454, 9.189, 7.56], [-0.012, 4.563, 7.574], [-2.15, 9.158, 7.575], [-4.336, 4.599, 7.585], [2.141, 7.562, 9.646], [-8.558, 6.173, 9.667], [-0.048, 6.094, 9.737], [-2.187, 7.622, 9.748], [-6.402, 7.707, 9.75], [-4.318, 6.033, 9.83], [-2.179, 9.421, 11.65], [2.318, 3.446, 11.617], [-2.347, 3.04, 11.686], [-4.204, 11.01, 11.91], [-0.113, 4.473, 11.898], [-4.331, 4.653, 12.066], [1.886, 7.372, 13.919], [-2.487, 7.698, 14.239], [-0.197, 5.083, 14.485], [-5.938, 9.32, 14.511], [-0.679, 2.437, 15.677], [-3.094, 4.209, 15.744], [-5.758, 5.684, 15.813], [-3.425, 9.794, 15.976], [-0.304, 7.732, 15.985], [2.257, 5.546, 16.059], [-8.102, 6.383, 16.268], [-3.506, 6.722, 17.113], [-6.397, 8.49, 17.173], [-0.581, 4.731, 17.231], [-1.828, 8.907, 18.037], [1.065, 6.881, 18.138], [-4.781, 10.876, 18.162], [-0.616, 1.494, 18.48], [-3.506, 3.519, 18.485], [-6.432, 5.544, 18.516], [-1.316, 6.645, 19.559], [-4.172, 8.636, 19.543], [1.548, 4.572, 19.563], [-4.033, 5.833, 19.746], [-6.922, 7.873, 19.811], [-1.159, 3.809, 19.78], [-1.288, 9.691, 20.765], [-4.197, 11.744, 20.789], [1.593, 7.671, 20.789], [-2.854, 7.499, 21.732], [-5.733, 9.528, 21.725], [0.022, 5.466, 21.733], [-2.693, 4.681, 21.942], [-5.569, 6.704, 21.944], [0.19, 2.646, 21.956], [-0.531, 7.73, 23.154], [-3.413, 9.762, 23.157], [2.344, 5.684, 23.152], [-5.016, 4.442, 23.358], [-7.897, 6.484, 23.361], [-2.135, 2.414, 23.36], [-3.441, 6.656, 24.33], [-6.331, 8.698, 24.326], [-0.572, 4.629, 24.344], [-1.871, 8.872, 25.313], [-4.769, 10.925, 25.303], [1.012, 6.854, 25.306], [-3.47, 3.554, 25.517], [-6.366, 5.589, 25.52], [-0.603, 1.532, 25.512], [-1.288, 6.6, 26.73], [-4.202, 8.663, 26.706], [1.533, 4.572, 26.7], [-4.025, 5.821, 26.921], [-6.936, 7.865, 26.919], [-1.161, 3.783, 26.976], [-1.243, 9.704, 27.889], [-4.236, 11.814, 27.89], [1.636, 7.67, 27.934], [-2.823, 7.46, 28.834], [-5.814, 9.576, 28.826], [0.095, 5.463, 28.932], [-2.671, 4.709, 29.143], [-5.584, 6.707, 29.028], [0.198, 2.609, 29.166]]}, "structure_relaxed_in_r2scan": {"lattice_angstrom": [[4.324, 6.115, 0.0], [-8.647, 6.115, 0.0], [4.354, -1.813, 45.482]], "species": ["Hf", "Hf", "Hf", "Ge", "Ge", "Ge", "Hf", "Hf", "Hf", "Ge", "Ge", "Hf", "Hf", "Hf", "Te", "Te", "Te", "Te", "Te", "Te", "Zn", "Zn", "Zn", "Zn", "Te", "Zn", "Zn", "Te", "Te", "Te", "Te", "Te", "Zn", "Zn", "Zn", "Te", "Te", "Te", "Zn", "Zn", "Zn", "Te", "Te", "Te", "Zn", "Zn", "Zn", "Te", "Te", "Te", "Zn", "Zn", "Zn", "Te", "Te", "Te", "Zn", "Zn", "Zn", "Te", "Te", "Te", "Zn", "Zn", "Zn", "Te", "Zn", "Zn", "Te", "Zn", "Te", "Te", "Zn", "Zn", "Te", "Te", "Zn", "Zn", "Zn", "Zn", "Te", "Te", "Te", "Te", "Te", "Zn", "Te", "Zn", "Te", "Ge", "Hf", "Hf", "Hf", "Ge", "Hf", "Hf", "Hf", "Ge", "Ge", "Ge", "Hf", "Hf", "Hf", "Hf", "Hf", "Hf", "Ge", "Ge", "Ge", "Hf", "Hf", "Hf", "Ge", "Ge", "Ge", "Hf", "Hf", "Hf", "Hf", "Hf", "Hf", "Ge", "Ge", "Ge", "Hf", "Hf", "Hf", "Ge", "Ge", "Ge", "Hf", "Hf", "Hf", "Hf", "Hf", "Hf", "Ge", "Ge", "Ge", "Hf", "Hf", "Hf", "Ge", "Ge", "Ge", "Hf", "Hf", "Hf"], "cartesian_positions_angstrom": [[0.784, 5.358, -15.34], [-4.874, 9.542, -15.162], [-1.937, 7.51, -15.033], [3.52, 6.274, -14.926], [-2.169, 10.411, -14.844], [0.724, 8.12, -14.877], [-1.922, 4.235, -14.099], [0.693, 2.411, -14.015], [-4.97, 6.5, -13.907], [2.313, 4.717, -13.131], [-3.069, 8.994, -12.998], [-4.668, 3.588, -12.802], [-3.72, 11.575, -12.711], [0.265, 6.366, -12.51], [-2.648, 6.166, -12.199], [-1.961, 2.183, -11.963], [-6.473, 7.583, -11.681], [0.118, 4.828, -9.838], [-4.324, 10.804, -9.806], [-4.397, 4.407, -9.75], [2.173, 3.189, -9.619], [-2.014, 3.222, -9.565], [-2.286, 9.349, -9.242], [-4.425, 6.049, -7.61], [-6.496, 7.666, -7.557], [-8.637, 6.121, -7.564], [0.075, 6.134, -7.56], [-2.107, 1.562, -7.535], [-2.212, 7.497, -7.494], [-4.324, 4.586, -5.405], [-4.324, 10.701, -5.405], [0.0, 4.586, -5.405], [-2.162, 9.172, -5.405], [-6.486, 9.172, -5.405], [-2.162, 3.057, -5.405], [-2.162, 7.643, -3.243], [-6.486, 7.643, -3.243], [-2.162, 1.529, -3.243], [-4.324, 6.115, -3.243], [-8.647, 6.115, -3.243], [0.0, 6.115, -3.243], [-4.324, 4.586, -1.081], [-4.324, 10.701, -1.081], [0.0, 4.586, -1.081], [-2.162, 9.172, -1.081], [-6.486, 9.172, -1.081], [-2.162, 3.057, -1.081], [-2.162, 7.643, 1.081], [-6.486, 7.643, 1.081], [-2.162, 1.529, 1.081], [-4.324, 6.115, 1.081], [-8.647, 6.115, 1.081], [0.0, 6.115, 1.081], [-4.324, 4.586, 3.243], [-4.324, 10.701, 3.243], [0.0, 4.586, 3.243], [-2.162, 9.172, 3.243], [-6.486, 9.172, 3.243], [-2.162, 3.057, 3.243], [-2.162, 7.643, 5.405], [-6.486, 7.643, 5.405], [-2.162, 1.529, 5.405], [-4.324, 6.115, 5.405], [-8.647, 6.115, 5.405], [0.0, 6.115, 5.405], [-4.291, 10.72, 7.535], [-2.191, 3.066, 7.556], [-6.452, 9.194, 7.563], [-0.008, 4.568, 7.569], [-2.15, 9.161, 7.574], [-4.334, 4.601, 7.574], [2.142, 7.567, 9.643], [-8.558, 6.176, 9.658], [-0.046, 6.098, 9.743], [-2.186, 7.616, 9.726], [-6.403, 7.71, 9.738], [-4.324, 6.031, 9.824], [-2.169, 9.436, 11.604], [2.317, 3.45, 11.614], [-2.353, 3.054, 11.682], [-4.195, 11.009, 11.883], [-0.116, 4.479, 11.884], [-4.335, 4.668, 12.048], [1.917, 7.363, 13.898], [-2.49, 7.712, 14.235], [-0.16, 5.07, 14.468], [-5.94, 9.328, 14.491], [-0.746, 2.456, 15.711], [-3.114, 4.198, 15.734], [-5.757, 5.662, 15.835], [-3.465, 9.794, 15.966], [-0.306, 7.736, 15.981], [2.268, 5.53, 16.056], [-8.111, 6.424, 16.243], [-3.474, 6.714, 17.106], [-6.357, 8.497, 17.175], [-0.592, 4.759, 17.219], [-1.822, 8.93, 18.019], [1.091, 6.9, 18.132], [-4.756, 10.916, 18.146], [-0.592, 1.517, 18.516], [-3.499, 3.529, 18.477], [-6.408, 5.564, 18.546], [-1.283, 6.681, 19.529], [-4.15, 8.68, 19.508], [1.583, 4.599, 19.535], [-4.005, 5.853, 19.773], [-6.9, 7.885, 19.841], [-1.141, 3.849, 19.793], [-1.29, 9.698, 20.769], [-4.189, 11.721, 20.781], [1.598, 7.666, 20.793], [-2.891, 7.45, 21.686], [-5.76, 9.481, 21.694], [-0.007, 5.418, 21.691], [-2.727, 4.617, 21.992], [-5.605, 6.642, 21.992], [0.145, 2.593, 21.988], [-0.575, 7.666, 23.122], [-3.447, 9.703, 23.13], [2.298, 5.622, 23.133], [-5.043, 4.385, 23.403], [-7.934, 6.439, 23.401], [-2.17, 2.358, 23.408], [-3.442, 6.655, 24.331], [-6.342, 8.69, 24.333], [-0.567, 4.624, 24.351], [-1.851, 8.902, 25.296], [-4.741, 10.95, 25.275], [1.032, 6.889, 25.298], [-3.442, 3.599, 25.575], [-6.338, 5.638, 25.563], [-0.57, 1.571, 25.57], [-1.268, 6.648, 26.722], [-4.175, 8.695, 26.706], [1.577, 4.624, 26.684], [-4.001, 5.857, 26.957], [-6.911, 7.904, 26.97], [-1.127, 3.817, 27.027], [-1.255, 9.72, 27.921], [-4.21, 11.785, 27.89], [1.615, 7.673, 27.953], [-2.843, 7.434, 28.842], [-5.833, 9.556, 28.841], [0.073, 5.426, 28.933], [-2.712, 4.667, 29.164], [-5.594, 6.688, 29.059], [0.149, 2.533, 29.21]]}}, {"contact_face": "(110)", "contact_strains_percent": [-0.8, -4.6], "area_angstrom2": 105.8, "formula": "Ge33Hf55Te54Zn47", "electron_barrier_eV": 1.02, "hole_barrier_eV": 0.94, "interface_energy_J_per_m2": 1.14, "rough_electron_barriers_at_the_semiconductors_upper_and_lower_faces_from_the_field_in_its_middle_eV": [1.28, 0.76], "k_mesh": [4, 4, 1], "largest_force_eV_per_angstrom": 0.047, "relaxation_settled": true, "thickest_mixed_layer_angstrom": 0.4, "contact_atoms": 88, "contact_atoms_over_3.6_angstrom_from_the_semiconductors": 59, "structure_from_the_learned_potential": {"lattice_angstrom": [[8.647, 6.115, 0.0], [-8.647, 6.115, 0.0], [-3.334, -2.975, 43.653]], "species": ["Ge", "Ge", "Ge", "Ge", "Hf", "Hf", "Hf", "Ge", "Hf", "Ge", "Ge", "Ge", "Hf", "Ge", "Hf", "Hf", "Zn", "Hf", "Hf", "Te", "Te", "Zn", "Te", "Te", "Zn", "Te", "Te", "Te", "Te", "Zn", "Zn", "Te", "Zn", "Te", "Zn", "Te", "Zn", "Zn", "Te", "Te", "Zn", "Zn", "Te", "Te", "Te", "Te", "Te", "Zn", "Zn", "Zn", "Zn", "Te", "Te", "Te", "Te", "Zn", "Zn", "Zn", "Zn", "Te", "Te", "Te", "Te", "Zn", "Zn", "Zn", "Zn", "Te", "Te", "Te", "Te", "Zn", "Zn", "Zn", "Zn", "Te", "Te", "Te", "Te", "Zn", "Zn", "Zn", "Zn", "Te", "Te", "Te", "Te", "Zn", "Zn", "Zn", "Zn", "Te", "Zn", "Te", "Zn", "Te", "Te", "Zn", "Zn", "Zn", "Zn", "Zn", "Te", "Te", "Zn", "Te", "Te", "Zn", "Te", "Zn", "Zn", "Te", "Te", "Te", "Te", "Te", "Te", "Te", "Hf", "Zn", "Hf", "Hf", "Hf", "Hf", "Hf", "Hf", "Hf", "Hf", "Hf", "Ge", "Ge", "Ge", "Ge", "Ge", "Ge", "Ge", "Ge", "Ge", "Hf", "Hf", "Hf", "Hf", "Hf", "Hf", "Ge", "Ge", "Ge", "Hf", "Hf", "Hf", "Hf", "Hf", "Hf", "Hf", "Hf", "Hf", "Hf", "Hf", "Hf", "Ge", "Ge", "Ge", "Ge", "Ge", "Ge", "Ge", "Ge", "Ge", "Hf", "Hf", "Hf", "Hf", "Hf", "Hf", "Ge", "Ge", "Ge", "Hf", "Hf", "Hf", "Hf", "Hf", "Hf", "Hf", "Hf", "Hf", "Hf", "Hf", "Hf"], "cartesian_positions_angstrom": [[1.143, 6.34, -16.708], [-1.694, 8.368, -16.683], [4.037, 4.292, -16.628], [-6.718, 7.369, -15.572], [3.537, 6.687, -15.384], [6.454, 4.629, -15.368], [1.621, 3.9, -15.377], [3.265, 9.374, -15.45], [-4.105, 8.056, -15.326], [-3.824, 5.419, -15.379], [-0.992, 3.339, -15.364], [0.423, 11.33, -15.364], [-1.202, 6.052, -15.253], [6.152, 7.309, -15.331], [0.682, 8.608, -15.144], [-0.147, 1.301, -13.771], [4.174, 4.505, -13.641], [-3.334, 3.34, -13.642], [-5.979, 5.538, -13.662], [1.224, 6.052, -13.438], [-1.803, 8.516, -13.361], [-1.104, 4.683, -12.544], [2.373, 2.382, -12.597], [2.424, 9.099, -12.358], [0.48, 11.621, -11.894], [-3.733, 5.702, -11.799], [-2.062, 1.666, -11.671], [4.315, 4.805, -10.019], [-0.037, 4.691, -9.894], [2.2, 3.254, -9.916], [2.137, 9.154, -9.696], [-0.04, 10.63, -9.54], [-1.966, 3.037, -9.426], [-4.266, 4.422, -9.344], [-2.36, 9.486, -9.336], [2.15, 1.652, -7.712], [4.305, 6.014, -7.641], [0.01, 6.079, -7.612], [2.173, 7.596, -7.596], [-2.172, 7.622, -7.566], [-8.576, 6.18, -7.482], [-4.39, 6.24, -7.444], [6.484, 7.541, -7.438], [-4.324, 4.586, -5.405], [0.0, 10.701, -5.405], [0.0, 4.586, -5.405], [4.324, 4.586, -5.405], [-2.162, 9.172, -5.405], [2.162, 3.057, -5.405], [2.162, 9.172, -5.405], [-2.162, 3.057, -5.405], [-2.162, 7.643, -3.243], [2.162, 1.529, -3.243], [2.162, 7.643, -3.243], [-2.162, 1.529, -3.243], [-8.647, 6.115, -3.243], [4.324, 6.115, -3.243], [-4.324, 6.115, -3.243], [0.0, 6.115, -3.243], [0.0, 10.701, -1.081], [4.324, 4.586, -1.081], [-4.324, 4.586, -1.081], [0.0, 4.586, -1.081], [2.162, 3.057, -1.081], [-2.162, 3.057, -1.081], [-2.162, 9.172, -1.081], [2.162, 9.172, -1.081], [2.162, 1.529, 1.081], [-2.162, 1.529, 1.081], [-2.162, 7.643, 1.081], [2.162, 7.643, 1.081], [4.324, 6.115, 1.081], [0.0, 6.115, 1.081], [-8.647, 6.115, 1.081], [-4.324, 6.115, 1.081], [4.324, 4.586, 3.243], [0.0, 4.586, 3.243], [0.0, 10.701, 3.243], [-4.324, 4.586, 3.243], [-2.162, 3.057, 3.243], [2.162, 9.172, 3.243], [2.162, 3.057, 3.243], [-2.162, 9.172, 3.243], [-2.162, 1.529, 5.405], [2.162, 7.643, 5.405], [2.162, 1.529, 5.405], [-2.162, 7.643, 5.405], [0.0, 6.115, 5.405], [-4.324, 6.115, 5.405], [4.324, 6.115, 5.405], [0.0, 0.0, 5.405], [0.009, 10.652, 7.468], [2.212, 9.224, 7.531], [0.001, 4.54, 7.569], [-2.158, 9.134, 7.572], [4.303, 4.55, 7.589], [-4.281, 4.628, 7.601], [-2.186, 3.0, 7.601], [2.161, 2.976, 7.651], [4.431, 6.545, 9.234], [-0.095, 6.492, 9.24], [-0.186, 12.096, 9.671], [2.129, 7.723, 9.784], [-6.528, 7.459, 9.825], [-4.26, 6.036, 9.872], [-2.089, 1.662, 9.849], [-2.192, 7.818, 9.89], [-0.961, 10.231, 10.971], [-4.012, 4.241, 11.816], [2.41, 9.094, 12.085], [2.224, 2.152, 12.29], [0.211, 3.671, 13.12], [0.053, 9.55, 13.461], [4.29, 3.442, 13.488], [6.41, 6.288, 13.489], [-1.899, 6.764, 13.643], [2.775, 7.039, 13.794], [-6.252, 6.34, 14.114], [-3.702, 4.519, 14.695], [-0.873, 2.144, 14.953], [2.08, 3.278, 15.414], [2.171, 9.502, 15.428], [-0.476, 11.519, 15.484], [-0.56, 5.237, 15.501], [-3.821, 7.495, 15.51], [4.968, 7.529, 15.508], [5.076, 4.447, 16.161], [-0.732, 8.428, 16.175], [2.108, 6.358, 16.408], [-2.172, 3.385, 16.658], [0.753, 1.321, 16.757], [-5.125, 5.431, 16.795], [-1.411, 10.545, 17.935], [-2.917, 8.435, 17.945], [1.45, 8.504, 17.969], [2.868, 4.304, 17.981], [4.351, 6.461, 17.999], [-0.082, 6.377, 18.014], [4.067, 9.131, 18.029], [-2.659, 5.745, 18.05], [6.947, 7.11, 18.069], [0.239, 3.712, 18.102], [1.184, 11.164, 18.121], [-5.528, 7.787, 18.139], [-2.187, 3.371, 19.418], [-5.029, 5.378, 19.424], [0.695, 1.326, 19.428], [5.048, 4.38, 19.707], [2.146, 6.409, 19.722], [-0.735, 8.474, 19.706], [2.16, 3.365, 20.603], [-0.748, 5.412, 20.599], [-3.595, 7.437, 20.596], [5.03, 7.431, 20.595], [2.152, 9.457, 20.596], [-0.753, 11.512, 20.591], [-0.737, 2.351, 21.469], [-3.61, 4.376, 21.486], [-6.489, 6.418, 21.455], [3.6, 5.395, 21.781], [0.701, 7.439, 21.779], [-2.176, 9.473, 21.785], [-2.93, 2.272, 23.181], [-5.827, 4.326, 23.17], [-0.044, 0.25, 23.16], [1.472, 2.398, 23.18], [-1.404, 4.437, 23.178], [-4.295, 6.486, 23.176], [4.072, 3.031, 23.164], [1.199, 5.065, 23.15], [-1.687, 7.1, 23.168], [5.99, 5.728, 23.162], [3.114, 7.774, 23.157], [0.221, 9.808, 23.155], [3.582, 5.404, 24.518], [0.732, 7.433, 24.498], [-2.183, 9.468, 24.508], [-6.491, 6.424, 24.919], [-0.727, 2.333, 24.915], [-3.624, 4.373, 24.875], [-0.707, 11.522, 25.696], [5.014, 7.448, 25.768], [2.162, 9.486, 25.749], [2.129, 3.362, 25.765], [-0.744, 5.397, 25.734], [-3.597, 7.413, 25.759], [5.003, 4.356, 26.551], [2.149, 6.429, 26.579], [-0.712, 8.442, 26.521]]}, "structure_relaxed_in_r2scan": {"lattice_angstrom": [[8.647, 6.115, 0.0], [-8.647, 6.115, 0.0], [-3.349, -2.941, 43.705]], "species": ["Ge", "Ge", "Ge", "Ge", "Hf", "Hf", "Hf", "Ge", "Hf", "Ge", "Ge", "Ge", "Hf", "Ge", "Hf", "Hf", "Zn", "Hf", "Hf", "Te", "Te", "Zn", "Te", "Te", "Zn", "Te", "Te", "Te", "Te", "Zn", "Zn", "Te", "Zn", "Te", "Zn", "Te", "Zn", "Zn", "Te", "Te", "Zn", "Zn", "Te", "Te", "Te", "Te", "Te", "Zn", "Zn", "Zn", "Zn", "Te", "Te", "Te", "Te", "Zn", "Zn", "Zn", "Zn", "Te", "Te", "Te", "Te", "Zn", "Zn", "Zn", "Zn", "Te", "Te", "Te", "Te", "Zn", "Zn", "Zn", "Zn", "Te", "Te", "Te", "Te", "Zn", "Zn", "Zn", "Zn", "Te", "Te", "Te", "Te", "Zn", "Zn", "Zn", "Zn", "Te", "Zn", "Te", "Zn", "Te", "Te", "Zn", "Zn", "Zn", "Zn", "Zn", "Te", "Te", "Zn", "Te", "Te", "Zn", "Te", "Zn", "Zn", "Te", "Te", "Te", "Te", "Te", "Te", "Te", "Hf", "Zn", "Hf", "Hf", "Hf", "Hf", "Hf", "Hf", "Hf", "Hf", "Hf", "Ge", "Ge", "Ge", "Ge", "Ge", "Ge", "Ge", "Ge", "Ge", "Hf", "Hf", "Hf", "Hf", "Hf", "Hf", "Ge", "Ge", "Ge", "Hf", "Hf", "Hf", "Hf", "Hf", "Hf", "Hf", "Hf", "Hf", "Hf", "Hf", "Hf", "Ge", "Ge", "Ge", "Ge", "Ge", "Ge", "Ge", "Ge", "Ge", "Hf", "Hf", "Hf", "Hf", "Hf", "Hf", "Ge", "Ge", "Ge", "Hf", "Hf", "Hf", "Hf", "Hf", "Hf", "Hf", "Hf", "Hf", "Hf", "Hf", "Hf"], "cartesian_positions_angstrom": [[1.123, 6.311, -16.744], [-1.715, 8.336, -16.717], [4.006, 4.262, -16.671], [-6.752, 7.309, -15.632], [3.56, 6.71, -15.441], [6.438, 4.64, -15.453], [1.584, 3.841, -15.457], [3.253, 9.383, -15.472], [-4.142, 8.015, -15.367], [-3.86, 5.386, -15.424], [-1.011, 3.309, -15.438], [0.401, 11.326, -15.42], [-1.234, 6.007, -15.308], [6.172, 7.324, -15.344], [0.666, 8.612, -15.245], [-0.126, 1.298, -13.794], [4.186, 4.572, -13.682], [-3.327, 3.338, -13.635], [-6.018, 5.524, -13.658], [1.239, 6.038, -13.56], [-1.852, 8.546, -13.456], [-1.165, 4.801, -12.556], [2.466, 2.38, -12.721], [2.46, 9.038, -12.367], [0.536, 11.681, -11.813], [-3.795, 5.68, -11.732], [-2.042, 1.615, -11.682], [4.328, 4.82, -10.004], [-0.024, 4.695, -9.927], [2.224, 3.274, -9.977], [2.136, 9.149, -9.745], [-0.04, 10.637, -9.518], [-1.926, 2.992, -9.456], [-4.245, 4.38, -9.296], [-2.362, 9.504, -9.281], [2.159, 1.67, -7.729], [4.301, 6.019, -7.646], [0.035, 6.064, -7.632], [2.174, 7.601, -7.597], [-2.164, 7.609, -7.55], [-8.562, 6.188, -7.483], [-4.399, 6.242, -7.453], [6.494, 7.54, -7.427], [-4.324, 4.586, -5.405], [0.0, 10.701, -5.405], [0.0, 4.586, -5.405], [4.324, 4.586, -5.405], [-2.162, 9.172, -5.405], [2.162, 3.057, -5.405], [2.162, 9.172, -5.405], [-2.162, 3.057, -5.405], [-2.162, 7.643, -3.243], [2.162, 1.529, -3.243], [2.162, 7.643, -3.243], [-2.162, 1.529, -3.243], [-8.647, 6.115, -3.243], [4.324, 6.115, -3.243], [-4.324, 6.115, -3.243], [0.0, 6.115, -3.243], [0.0, 10.701, -1.081], [4.324, 4.586, -1.081], [-4.324, 4.586, -1.081], [0.0, 4.586, -1.081], [2.162, 3.057, -1.081], [-2.162, 3.057, -1.081], [-2.162, 9.172, -1.081], [2.162, 9.172, -1.081], [2.162, 1.529, 1.081], [-2.162, 1.529, 1.081], [-2.162, 7.643, 1.081], [2.162, 7.643, 1.081], [4.324, 6.115, 1.081], [0.0, 6.115, 1.081], [-8.647, 6.115, 1.081], [-4.324, 6.115, 1.081], [4.324, 4.586, 3.243], [0.0, 4.586, 3.243], [0.0, 10.701, 3.243], [-4.324, 4.586, 3.243], [-2.162, 3.057, 3.243], [2.162, 9.172, 3.243], [2.162, 3.057, 3.243], [-2.162, 9.172, 3.243], [-2.162, 1.529, 5.405], [2.162, 7.643, 5.405], [2.162, 1.529, 5.405], [-2.162, 7.643, 5.405], [0.0, 6.115, 5.405], [-4.324, 6.115, 5.405], [4.324, 6.115, 5.405], [0.0, 0.0, 5.405], [0.063, 10.646, 7.431], [2.243, 9.177, 7.601], [0.015, 4.565, 7.582], [-2.115, 9.165, 7.572], [4.319, 4.548, 7.567], [-4.265, 4.627, 7.583], [-2.168, 3.001, 7.629], [2.166, 2.995, 7.662], [4.383, 6.556, 9.217], [0.047, 6.57, 9.226], [-0.126, 12.007, 9.686], [2.209, 7.812, 9.902], [-6.506, 7.462, 9.83], [-4.231, 6.076, 9.856], [-2.042, 1.544, 9.779], [-2.11, 7.848, 9.851], [-0.692, 10.077, 10.978], [-3.545, 4.317, 11.68], [3.16, 9.25, 12.86], [2.162, 2.146, 12.31], [0.138, 3.632, 13.145], [0.048, 9.532, 13.568], [4.282, 3.392, 13.463], [6.356, 6.303, 13.481], [-1.839, 6.844, 13.688], [2.581, 6.73, 13.821], [-6.192, 6.235, 14.05], [-3.71, 4.566, 14.61], [-0.931, 2.124, 14.996], [2.067, 3.283, 15.414], [2.158, 9.492, 15.461], [-0.551, 11.524, 15.49], [-0.593, 5.241, 15.533], [-3.851, 7.489, 15.501], [4.869, 7.595, 15.465], [5.015, 4.448, 16.091], [-0.782, 8.424, 16.176], [2.076, 6.401, 16.445], [-2.26, 3.42, 16.65], [0.747, 1.301, 16.742], [-5.164, 5.432, 16.794], [-1.474, 10.552, 17.942], [-2.955, 8.443, 17.948], [1.386, 8.516, 18.0], [2.849, 4.321, 17.973], [4.324, 6.462, 18.003], [-0.123, 6.38, 18.044], [4.002, 9.108, 18.036], [-2.691, 5.781, 18.055], [6.909, 7.098, 18.051], [0.222, 3.745, 18.078], [1.116, 11.148, 18.123], [-5.552, 7.819, 18.118], [-2.217, 3.373, 19.378], [-5.08, 5.399, 19.401], [0.666, 1.333, 19.386], [5.01, 4.388, 19.731], [2.116, 6.418, 19.752], [-0.793, 8.474, 19.731], [2.119, 3.37, 20.611], [-0.779, 5.412, 20.623], [-3.646, 7.453, 20.608], [5.016, 7.43, 20.605], [2.102, 9.488, 20.613], [-0.79, 11.526, 20.598], [-0.767, 2.352, 21.423], [-3.653, 4.383, 21.438], [-6.533, 6.429, 21.434], [3.566, 5.404, 21.806], [0.666, 7.452, 21.8], [-2.213, 9.484, 21.81], [-2.951, 2.301, 23.173], [-5.846, 4.354, 23.176], [-0.068, 0.272, 23.166], [1.418, 2.394, 23.187], [-1.451, 4.424, 23.176], [-4.344, 6.474, 23.174], [4.019, 3.013, 23.16], [1.146, 5.056, 23.149], [-1.736, 7.08, 23.168], [5.971, 5.761, 23.164], [3.098, 7.81, 23.149], [0.198, 9.839, 23.159], [3.538, 5.417, 24.495], [0.702, 7.437, 24.478], [-2.222, 9.474, 24.484], [-6.522, 6.436, 24.941], [-0.771, 2.344, 24.931], [-3.651, 4.386, 24.894], [-0.749, 11.511, 25.692], [4.98, 7.457, 25.744], [2.124, 9.491, 25.744], [2.097, 3.386, 25.775], [-0.765, 5.398, 25.74], [-3.636, 7.427, 25.752], [4.965, 4.372, 26.518], [2.112, 6.448, 26.567], [-0.749, 8.443, 26.487]]}}], "notes_on_the_results": {"notes": ["in cells 1, 2 and 3 the two interfaces together are rich in the semiconductor's anions, as the search could choose among a face's endings and add atoms; a real contact with fewer to draw on could have another barrier", "the chemical potentials given are in the middle of the range that the two crystals allow; the search could add or remove atoms at those, as if from a reservoir, and the interface energy includes what that gained; had the two crystals been their only source, with pure elements left over, the same cells would give about 1.5 J/m², or less if those elements reacted in turn", "the calculated gap is 0.2 to 0.4 eV narrower than the measured one"]}, "run_times": ["structure search with the learned potential PET-MAD, 4 runs (139 to 200 atoms): 603 to 882 s each on 16 vCPUs (AMD EPYC, Intel Xeon).", "r²SCAN relaxation in our DFT code, 2 runs (139 to 148 atoms): 318 to 463 s each on 16 vCPUs (Intel Xeon).", "r²SCAN single point in our DFT code (139 atoms): 480 s on 60 vCPUs (AMD EPYC).", "r²SCAN single point in our DFT code, 2 runs (148 to 189 atoms): 273 to 1,000 s each on 60 vCPUs (AMD EPYC, Intel Xeon).", "r²SCAN relaxation in our DFT code (189 atoms): 1,096 s on 60 vCPUs (Intel Xeon)."]}